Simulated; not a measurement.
{"material": "amorphous SiO₂/largely crystalline HfO₂ with an oxide layer of 75% Ce and 25% Tc", "family": "dipole layers between amorphous silica and largely crystalline hafnia", "design": {"dopant": "Ce", "codopant": "Tc", "share": 25}, "added_cations_1e14_per_cm2": {"Ce": 5.44, "Tc": 1.81}, "method": "Learned potentials made this structure. NEP89 quenched the two films, and PET-MAD relaxed them, and then, with every mass set to 25 u, melted the middle of the stack at 5000 K, held it at 3200 K for 4.5 ps, cooled it to 1400 K in 9 ps and then to 100 K, and relaxed it. r²SCAN at 500 eV (PAW, Γ point, dipole correction) then relaxed it for up to 12 steps, towards 0.12 eV/Å. Atoms tagged 0 stayed where the potentials put them, and those tagged 2 moved as one body. The undoped stacks' and crystalline oxides' values were calculated beforehand in the DFT code, with the same PAW files. A threshold shift is the vacuum step of a blank, which is the same stack with a layer of HfO₂, less this stack's. In trials with Tc alone, no chain of bonds joined the silica to the hafnia in 8 of 11 cells. The shift of such a cell is that of two separate faces with the oxide between them, and not of a bonded gate stack.", "check_against_measurements": "This method missed its check: for six elements, differences between mean shifts were 0.32 V off, where 0.25 was allowed and predicting no change gives 0.44. That supports a large change's direction, and not its size. The other quantities are unchecked. No measured shift was compared for Ce. No measured shift was compared for Tc.", "limits": "There is no silicon channel, gate metal or fixed charge, and the layer was put at the interface by hand. The potentials have no explicit long-range electrostatics. PET-MAD's energies favour large dipoles more than r²SCAN's do, so it probably exaggerates differences between layers. The slab's free faces can set its gap. The melt's height is fixed by an assumed volume for each oxide, which the added thickness mostly repeats.", "note": "This is one small glass. Its step scatters from glass to glass by 0.6 to 1.2 V, depending on the layer, so only the mean of many is a prediction. A state's shares are as the DFT code divides it among the atoms, and another division would give other shares.", "zero_of_the_shifts": "The blank only adds HfO₂ to HfO₂, which should shift nothing, yet its vacuum step lies 0.26 ± 0.05 V from that of the stack with no layer, for an unknown cause. So the zero of these shifts is unsure by about that much, and those from the blank were mostly more negative than the measured ones.", "threshold_shift_of_all_cells_V": {"mean": -0.52, "standard_error": 0.061, "cells": 114, "mean_from_the_stack_with_no_layer": -0.253}, "r2SCAN": {"vacuum_step_hafnia_less_silica_eV": -0.945, "slab_gap_eV": 1.62, "highest_filled_state_shares": {"O": 0.95, "Si": 0.0, "Hf": 0.05, "Ce": 0.0, "Tc": 0.0}, "lowest_empty_state_shares": {"O": 0.38, "Si": 0.01, "Hf": 0.0, "Ce": 0.25, "Tc": 0.37}, "threshold_shift_V": -0.031, "largest_force_left_eV_per_angstrom": 1.102, "dopants": {"Ce": {"effective_coordination_number": 4.64, "oxygen_bond_angstrom": 2.196, "share_of_its_oxygens_on_Si": 0.42, "share_of_its_oxygens_on_Hf": 0.31}, "Tc": {"effective_coordination_number": 3.95, "oxygen_bond_angstrom": 1.718, "share_of_its_oxygens_on_Si": 0.12, "share_of_its_oxygens_on_Hf": 0.25}}, "Si_O_Si_bridges": 42, "oxygens_on_one_Si": 12, "O_O_bonds": 0}, "structure_from_the_learned_potentials": {"cell_angstrom": [10.5, 10.5, 30.0], "elements": "O O O O O O Si O Si Si Si O O O O O Si Si Si O O O O O O Si Si Si O O O Si O O O O Si O O O O Si O O O O Si Si O O Si Si O O Si O O O O O Si Si Si Si O O O Si O O O Si O O Hf O O Hf O Hf O O O Hf O Hf O O O O Hf O Hf Hf Hf Hf O O O O O O Hf O O O Hf O Hf O O O O Hf O O Hf Hf O O O Hf O O Hf O Hf O O O Hf Hf O O O Hf Hf O O O O Hf O O O Ce O O O Ce Ce Ce O O O O O O O Ce O O O Tc O O Ce Tc O O O", "tags": "101110011011010001010010011000100001011110010000100011110011111001010101211122122221221112212111211211222111121122221212211221122111221221112221111111111111111111111111111", "positions_angstrom": [[3.728, 6.496, 19.36], [5.072, 6.774, 6.315], [5.69, 5.982, 9.682], [0.496, 7.688, 14.096], [9.885, 8.168, 11.425], [7.881, 7.636, 5.978], [1.552, 8.604, 6.32], [5.685, 8.714, 10.354], [4.077, 5.629, 9.62], [4.148, 9.952, 6.153], [6.564, 9.964, 10.946], [3.451, 6.904, 10.377], [2.979, 3.093, 6.222], [8.578, 4.25, 12.332], [3.766, 5.393, 8.045], [9.77, 1.144, 8.41], [4.413, 2.364, 6.454], [3.996, 0.863, 11.768], [8.202, 1.289, 8.814], [3.706, 4.364, 10.523], [1.189, 4.68, 7.804], [5.832, 3.13, 6.146], [3.244, 1.702, 15.179], [2.469, 7.542, 7.185], [9.342, 5.638, 5.257], [1.93, 7.086, 10.912], [2.186, 0.915, 14.226], [9.357, 4.074, 5.704], [6.7, 7.83, 8.17], [0.802, 9.751, 7.184], [1.835, 8.607, 11.456], [0.252, 5.694, 8.665], [4.373, 0.968, 5.606], [9.897, 6.681, 7.665], [2.63, 5.498, 5.722], [7.732, 7.074, 10.538], [3.447, 0.871, 8.607], [8.305, 2.484, 9.856], [0.522, 9.784, 9.669], [1.712, 10.149, 15.179], [1.093, 6.702, 9.593], [7.42, 2.819, 6.426], [1.883, 1.278, 8.424], [10.223, 5.224, 14.022], [0.444, 3.66, 5.616], [4.423, 2.023, 8.042], [1.805, 4.212, 6.347], [0.62, 0.262, 8.423], [6.049, 3.388, 10.706], [3.784, 10.035, 7.746], [9.432, 7.019, 6.125], [6.34, 7.835, 6.592], [4.496, 3.912, 16.188], [9.754, 4.892, 9.611], [6.393, 7.451, 9.679], [1.472, 6.092, 12.117], [8.34, 2.939, 5.018], [7.462, 1.465, 7.359], [4.554, 8.733, 17.563], [3.601, 0.641, 10.205], [4.765, 3.736, 11.606], [8.388, 7.857, 11.845], [0.93, 6.232, 13.63], [3.541, 6.37, 6.77], [8.438, 3.956, 7.102], [7.396, 0.121, 9.687], [2.795, 9.296, 5.448], [8.628, 5.283, 13.593], [5.598, 9.187, 6.028], [2.183, 7.783, 16.384], [0.24, 7.899, 5.581], [0.429, 9.406, 11.222], [7.847, 3.134, 22.964], [6.238, 3.207, 19.321], [2.345, 6.618, 20.874], [4.577, 6.527, 16.103], [7.846, 10.135, 22.965], [4.008, 1.38, 23.461], [1.21, 8.373, 21.137], [1.343, 6.629, 24.556], [7.89, 1.382, 24.922], [10.375, 6.631, 23.163], [10.374, 3.131, 23.165], [7.691, 3.096, 20.829], [2.638, 4.88, 24.933], [1.343, 3.129, 24.557], [1.654, 9.48, 18.989], [4.102, 10.139, 19.638], [6.228, 6.521, 19.254], [7.89, 4.882, 24.92], [6.598, 3.129, 24.551], [9.01, 8.37, 21.28], [9.26, 4.88, 23.449], [2.331, 3.14, 20.844], [4.93, 8.162, 19.448], [7.914, 10.218, 20.846], [0.197, 1.38, 24.977], [9.049, 1.123, 17.268], [6.589, 8.62, 20.583], [5.451, 1.379, 24.982], [2.957, 0.297, 12.88], [9.13, 0.189, 14.621], [1.344, 10.129, 24.557], [0.196, 4.881, 24.979], [2.597, 6.633, 22.975], [9.448, 10.215, 19.477], [10.293, 4.924, 19.754], [1.288, 1.28, 20.617], [10.458, 1.568, 19.085], [10.373, 10.129, 23.166], [1.338, 1.306, 17.596], [3.741, 1.524, 21.303], [5.121, 10.13, 23.17], [6.597, 6.628, 24.55], [2.638, 1.383, 24.934], [5.45, 8.378, 24.982], [4.994, 1.541, 19.632], [9.26, 1.38, 23.449], [1.201, 4.855, 21.224], [2.595, 3.134, 22.974], [7.848, 6.634, 22.964], [7.631, 6.713, 20.788], [9.004, 4.863, 21.315], [2.638, 8.382, 24.931], [4.01, 8.379, 23.46], [3.769, 8.263, 21.272], [5.105, 4.888, 19.787], [5.45, 4.879, 24.982], [7.89, 8.381, 24.919], [6.525, 4.909, 21.187], [2.443, 10.021, 20.838], [10.377, 8.294, 19.477], [0.196, 8.378, 24.979], [5.121, 3.13, 23.17], [6.753, 0.254, 18.668], [6.597, 10.128, 24.551], [9.261, 8.38, 23.449], [0.915, 1.884, 13.907], [9.027, 1.472, 21.333], [2.308, 5.76, 14.488], [5.122, 6.629, 23.168], [4.008, 4.879, 23.461], [2.595, 10.136, 22.975], [3.753, 4.848, 21.341], [6.535, 1.28, 20.971], [10.232, 9.105, 15.535], [5.541, 0.331, 11.826], [2.254, 5.209, 17.258], [6.48, 1.287, 16.115], [5.932, 3.418, 14.608], [2.966, 10.029, 17.323], [2.878, 2.882, 17.049], [9.101, 3.165, 19.305], [7.312, 2.177, 13.718], [1.008, 6.538, 19.323], [10.203, 8.461, 17.419], [7.627, 4.833, 14.755], [8.301, 6.835, 13.088], [7.604, 9.271, 12.008], [7.841, 4.437, 10.306], [4.056, 2.416, 12.205], [5.17, 4.587, 12.91], [3.715, 3.261, 19.322], [7.511, 0.356, 17.079], [4.231, 1.306, 17.71], [10.437, 0.18, 12.032], [9.373, 1.656, 13.217], [2.934, 6.279, 16.099], [9.028, 6.594, 19.363], [1.088, 3.404, 19.135], [7.674, 9.28, 16.468]]}, "structure_after_r2SCAN": {"cell_angstrom": [10.5, 10.5, 30.0], "elements": "O O O O O O Si O Si Si Si O O O O O Si Si Si O O O O O O Si Si Si O O O Si O O O O Si O O O O Si O O O O Si Si O O Si Si O O Si O O O O O Si Si Si Si O O O Si O O O Si O O Hf O O Hf O Hf O O O Hf O Hf O O O O Hf O Hf Hf Hf Hf O O O O O O Hf O O O Hf O Hf O O O O Hf O O Hf Hf O O O Hf O O Hf O Hf O O O Hf Hf O O O Hf Hf O O O O Hf O O O Ce O O O Ce Ce Ce O O O O O O O Ce O O O Tc O O Ce Tc O O O", "tags": "101110011011010001010010011000100001011110010000100011110011111001010101211122122221221112212111211211222111121122221212211221122111221221112221111111111111111111111111111", "positions_angstrom": [[4.884, 6.978, 19.33], [5.072, 6.774, 6.315], [5.798, 5.956, 9.661], [1.02, 7.9, 14.082], [10.079, 8.133, 11.454], [7.881, 7.636, 5.978], [1.552, 8.604, 6.32], [5.83, 8.646, 10.42], [4.188, 5.646, 9.58], [4.148, 9.952, 6.153], [6.75, 9.888, 10.942], [3.561, 6.958, 10.246], [2.979, 3.093, 6.222], [9.279, 4.172, 12.348], [3.766, 5.393, 8.045], [9.77, 1.144, 8.41], [4.413, 2.364, 6.454], [4.255, 0.902, 11.692], [8.202, 1.289, 8.814], [3.842, 4.42, 10.545], [1.189, 4.68, 7.804], [5.832, 3.13, 6.146], [4.03, 2.05, 14.972], [2.469, 7.542, 7.185], [9.342, 5.638, 5.257], [2.064, 7.119, 10.827], [2.817, 1.264, 14.215], [9.357, 4.074, 5.704], [6.7, 7.83, 8.17], [0.802, 9.751, 7.184], [2.023, 8.656, 11.326], [0.252, 5.694, 8.665], [4.373, 0.968, 5.606], [9.897, 6.681, 7.665], [2.63, 5.498, 5.722], [7.897, 7.043, 10.47], [3.447, 0.871, 8.607], [8.41, 2.421, 9.932], [0.485, 9.916, 9.769], [2.398, 10.605, 15.301], [1.137, 6.672, 9.593], [7.42, 2.819, 6.426], [1.883, 1.278, 8.424], [10.628, 5.468, 14.127], [0.444, 3.66, 5.616], [4.423, 2.023, 8.042], [1.805, 4.212, 6.347], [0.62, 0.262, 8.423], [6.091, 3.286, 10.08], [3.784, 10.035, 7.746], [9.432, 7.019, 6.125], [6.34, 7.835, 6.592], [5.34, 4.175, 15.892], [9.713, 4.908, 9.58], [6.512, 7.404, 9.68], [1.743, 6.17, 12.111], [8.34, 2.939, 5.018], [7.462, 1.465, 7.359], [5.502, 9.077, 17.451], [3.698, 0.653, 10.196], [5.095, 3.678, 11.267], [8.574, 7.775, 11.791], [1.348, 6.409, 13.65], [3.541, 6.37, 6.77], [8.438, 3.956, 7.102], [7.492, 0.047, 9.645], [2.795, 9.296, 5.448], [9.098, 5.238, 13.564], [5.598, 9.187, 6.028], [3.272, 8.26, 15.907], [0.24, 7.899, 5.581], [0.583, 9.412, 11.293], [9.027, 3.631, 22.88], [7.369, 3.698, 19.229], [3.502, 7.116, 20.81], [5.436, 6.787, 15.267], [9.026, 10.632, 22.88], [5.188, 1.877, 23.377], [2.372, 8.876, 21.081], [2.522, 7.126, 24.472], [9.07, 1.879, 24.837], [11.554, 7.128, 23.078], [11.554, 3.628, 23.08], [8.814, 3.597, 20.746], [3.817, 5.377, 24.848], [2.523, 3.626, 24.472], [2.774, 9.98, 18.954], [5.246, 10.609, 19.523], [7.38, 7.01, 19.169], [9.07, 5.379, 24.835], [7.777, 3.626, 24.467], [10.167, 8.86, 21.201], [10.44, 5.378, 23.364], [3.498, 3.632, 20.766], [6.06, 8.642, 19.338], [9.044, 10.7, 20.768], [1.376, 1.877, 24.893], [9.982, 1.817, 17.36], [7.755, 9.126, 20.446], [6.63, 1.876, 24.898], [3.328, 0.39, 12.902], [9.755, 0.762, 15.054], [2.523, 10.626, 24.473], [1.376, 5.378, 24.894], [3.776, 7.13, 22.891], [10.545, 10.685, 19.367], [11.454, 5.438, 19.685], [2.448, 1.786, 20.553], [11.491, 2.063, 19.129], [11.553, 10.626, 23.081], [2.355, 1.772, 17.582], [4.918, 2.01, 21.195], [6.301, 10.627, 23.085], [7.777, 7.126, 24.466], [3.817, 1.88, 24.849], [6.63, 8.876, 24.898], [6.12, 2.015, 19.47], [10.44, 1.877, 23.365], [2.364, 5.342, 21.149], [3.775, 3.631, 22.889], [9.028, 7.131, 22.88], [8.789, 7.206, 20.697], [10.158, 5.395, 21.243], [3.818, 8.879, 24.846], [5.189, 8.876, 23.375], [4.942, 8.768, 21.187], [6.256, 5.378, 19.707], [6.63, 5.377, 24.898], [9.069, 8.878, 24.834], [7.681, 5.402, 21.099], [3.626, 10.533, 20.769], [11.533, 8.788, 19.431], [1.376, 8.876, 24.894], [6.301, 3.627, 23.085], [7.742, 0.796, 18.488], [7.777, 10.626, 24.467], [10.441, 8.877, 23.364], [1.536, 2.19, 13.848], [10.213, 1.97, 21.202], [2.768, 5.92, 14.44], [6.301, 7.126, 23.083], [5.188, 5.376, 23.376], [3.775, 10.633, 22.89], [4.918, 5.313, 21.263], [7.695, 1.765, 20.835], [11.017, 9.479, 15.489], [5.773, 0.337, 11.767], [3.586, 5.826, 17.136], [7.442, 1.682, 15.978], [6.395, 3.269, 14.349], [3.938, 10.418, 17.209], [3.791, 3.338, 17.064], [10.231, 3.711, 19.267], [7.822, 2.059, 13.333], [2.169, 7.046, 19.261], [11.442, 8.909, 17.338], [8.144, 4.599, 14.671], [8.523, 6.676, 12.97], [7.786, 9.182, 11.996], [7.934, 4.33, 10.529], [4.417, 2.468, 12.085], [6.03, 4.47, 12.339], [4.843, 3.749, 19.203], [8.601, 0.874, 16.933], [5.183, 1.761, 17.579], [10.739, 0.049, 12.359], [9.934, 1.912, 13.249], [3.847, 6.688, 15.679], [10.177, 7.096, 19.274], [2.227, 3.904, 19.042], [8.788, 9.682, 16.694]]}, "run_times": ["melt and quench of 2 cells with the learned potential PET-MAD, 64 runs (171 atoms): 2,659 to 7,281 s each on 4 vCPUs (AMD EPYC, Intel Xeon).", "r²SCAN relaxation, 127 runs (171 atoms): 703 to 15,956 s each on 16 vCPUs (AMD EPYC, Intel Xeon).", "HSE06 single point, 4 runs (171 atoms): 905 to 3,491 s each on 16 vCPUs (AMD EPYC, Intel Xeon).", "r²SCAN relaxation, with no result as it passed its time limit: 21,604 s on 16 vCPUs (AMD EPYC)."]}